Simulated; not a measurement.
{"material": "Zr₃In on InGaP₂(001)", "family": "metallic compounds on III–V and II–VI semiconductors", "design": {"semiconductor": "InGaP2", "face": "(001)", "contact": "Zr3In"}, "name": "Zr₃In on InGaP₂(001)", "semiconductor": "InGaP2", "semiconductor_face": "(001)", "contact": "Zr3In", "contact_structure": "relaxed from COD 1539279", "contact_space_group": "Pm-3m", "spin": "none, so any magnetic order is left out", "terminating_element": null, "segregated_element": null, "method": "Periodic cells of alternating semiconductor and contact, each with two interfaces and its own orientation of the contact, which takes the strain. The learned potential PET-MAD chose each cell's endings and arrangement. Our DFT code then relaxed all but the semiconductor's middle in r²SCAN (PAW, 480 eV). A barrier joins r²SCAN's Fermi level to the bulk's HSE06 band edges through the electrostatic potential in that middle, with spin–orbit coupling in the valence edge. It and the interface energy are means of the cell's two interfaces. The interface energy is against the bulk semiconductor and the strained contact, whose strain energy is the learned potential's, at the chemical potentials given, which are in the middle of any range that is left free, and against the pure element for any added atoms. That with no reservoir has each cell at the potentials that favour it least, of those that the two crystals allow with the difference between the two mixed elements held as given. A relaxation has settled once its forces are under 0.12 eV/Å and the next step promises under 0.03 eV, or once they are under 0.35 eV/Å and two steps have gained under 0.03 eV.", "check_against_measurements": {"summary": "This method failed its comparison with measurements on such contacts. Against 47 published barriers of cleanly laid contacts on III–V crystals, nearly all pure metals and two on an antimony-covered face, it was 0.30 eV off (root mean square), and 0.19 eV too low on average. The difference between two contacts on one crystal was 0.22 eV off, which is worse than the 0.17 eV of predicting none, though the difference between two semiconductors under one metal did beat that. These compounds, the ordered alloys and interface energies are unchecked. So these values are this method's, and aren't known to be a real contact's.", "properties": {}}, "notes": ["every interface is clean and at 0 K; the search lets the outer 3 to 4 Å of each crystal mix, which for a reactive metal can take up most or all of the contact, as that may be only 11 Å thick", "the search is short and can miss the lowest arrangement, and the barriers have no image lowering or band bending", "the k-mesh is shifted to leave out the zone's centre, so states at a band's very edge aren't sampled; a negative barrier means that the Fermi level lies in the band, and its size is rough", "VASP supplied the band edges' small steps from the k-mesh to the true extrema, and the spin–orbit shift", "the two mixed elements' chemical potentials differ as the energies of formation of InP and GaP do, or as nearly as the contact allows", "InGaP₂ is an ordered crystal, which stands for the alloy with equal parts"], "caution": "Some of these results are doubtful; see the notes after them.", "electron_barrier_eV": 0.65, "hole_barrier_eV": 1.09, "hse06_band_gap_eV": 1.73, "interface_energy_J_per_m2": -0.81, "interface_energy_with_no_reservoir_J_per_m2": -0.43, "values_are": "means over the cells", "cells_without_a_result": 0, "barrier_standard_error_eV": 0.21, "barrier_standard_error_is": "from the difference between a cell's two interfaces", "chemical_potentials_against_the_elements_eV": {"In": -0.35, "Ga": -0.64, "P": -0.35, "Zr": -0.29}, "cells": [{"contact_face": "(100)", "contact_strains_percent": [0.2, 0.2], "area_angstrom2": 80.1, "formula": "Ga20In32P48Zr44", "electron_barrier_eV": 0.65, "hole_barrier_eV": 1.09, "interface_energy_J_per_m2": -0.81, "rough_electron_barriers_at_the_semiconductors_upper_and_lower_faces_from_the_field_in_its_middle_eV": [0.44, 0.85], "k_mesh": [4, 4, 1], "largest_force_eV_per_angstrom": 0.043, "relaxation_settled": true, "thickest_mixed_layer_angstrom": 4.1, "contact_atoms": 56, "contact_atoms_over_3.6_angstrom_from_the_semiconductors": 25, "structure_from_the_learned_potential": {"lattice_angstrom": [[4.002, 8.004, 0.0], [-8.004, 4.002, 0.0], [-0.956, -0.134, 40.108]], "species": ["Zr", "In", "In", "In", "Zr", "Zr", "In", "Zr", "P", "P", "Zr", "Zr", "Zr", "P", "Zr", "Zr", "Zr", "Zr", "P", "P", "P", "P", "In", "In", "In", "In", "In", "P", "P", "P", "P", "P", "Ga", "Ga", "Ga", "Ga", "Ga", "P", "P", "P", "P", "P", "In", "In", "In", "In", "In", "P", "P", "P", "P", "P", "Ga", "Ga", "Ga", "Ga", "Ga", "P", "P", "P", "P", "P", "In", "In", "In", "In", "In", "P", "P", "P", "P", "P", "Ga", "Ga", "Ga", "Ga", "Ga", "P", "P", "P", "P", "P", "In", "In", "In", "In", "In", "P", "P", "P", "P", "P", "Zr", "Ga", "Ga", "Ga", "Zr", "Ga", "Zr", "P", "Ga", "P", "P", "Zr", "P", "P", "Zr", "Zr", "Zr", "Zr", "Zr", "P", "In", "Zr", "Zr", "In", "Zr", "In", "Zr", "In", "Zr", "Zr", "Zr", "Zr", "Zr", "Zr", "Zr", "Zr", "In", "In", "In", "In", "Zr", "Zr", "Zr", "Zr", "Zr", "Zr", "Zr", "Zr", "Zr", "Zr", "Zr", "Zr"], "cartesian_positions_angstrom": [[-3.977, 5.382, -15.74], [-5.101, 8.77, -15.68], [-0.592, 6.669, -15.543], [-6.859, 4.775, -15.59], [0.1, 3.69, -15.481], [2.225, 7.76, -15.442], [-2.842, 2.613, -15.416], [-1.91, 9.763, -15.347], [-3.068, 7.417, -14.583], [-3.841, 10.896, -13.668], [-5.515, 6.755, -13.327], [-2.053, 5.042, -13.216], [-0.522, 1.341, -12.967], [0.169, 3.792, -12.851], [1.542, 6.007, -12.849], [-5.425, 3.754, -12.794], [0.359, 9.111, -12.791], [-2.94, 8.748, -12.435], [-0.962, 7.023, -12.004], [-3.099, 3.477, -11.524], [-5.072, 8.164, -11.237], [2.17, 8.036, -11.195], [-5.976, 5.644, -10.304], [-1.942, 10.444, -10.038], [-2.041, 5.881, -9.912], [2.059, 5.978, -9.641], [-2.118, 2.0, -9.6], [0.122, 2.04, -8.457], [-4.102, 5.98, -8.441], [-0.059, 5.95, -8.3], [-3.858, 10.058, -8.289], [-0.164, 10.009, -8.222], [-4.0, 4.042, -7.005], [-3.981, 7.997, -7.081], [0.025, 0.06, -7.04], [0.036, 3.954, -7.016], [-0.052, 7.986, -6.978], [-6.001, 4.03, -5.704], [2.035, 3.999, -5.733], [2.003, 8.01, -5.74], [-1.982, 3.994, -5.724], [-2.037, 7.98, -5.699], [-2.001, 10.005, -4.164], [-6.003, 6.003, -4.164], [2.001, 6.003, -4.164], [-2.001, 2.001, -4.164], [-2.001, 6.003, -4.164], [0.0, 10.005, -2.616], [-4.002, 6.003, -2.616], [-4.002, 10.005, -2.616], [0.0, 2.001, -2.616], [0.0, 6.003, -2.616], [-4.002, 4.002, -1.308], [-4.002, 8.004, -1.308], [0.0, 0.0, -1.308], [0.0, 4.002, -1.308], [0.0, 8.004, -1.308], [-6.003, 4.002, 0.0], [2.001, 4.002, 0.0], [2.001, 8.004, 0.0], [-2.001, 4.002, 0.0], [-2.001, 8.004, 0.0], [-2.001, 10.005, 1.549], [-6.003, 6.003, 1.549], [2.001, 6.003, 1.549], [-2.001, 2.001, 1.549], [-2.001, 6.003, 1.549], [0.0, 10.005, 3.098], [-4.002, 6.003, 3.098], [-4.002, 10.005, 3.098], [0.0, 2.001, 3.098], [0.0, 6.003, 3.098], [-4.002, 4.002, 4.406], [-4.002, 8.004, 4.406], [0.0, 0.0, 4.406], [0.0, 4.002, 4.406], [0.0, 8.004, 4.406], [-6.027, 3.941, 5.723], [1.98, 3.994, 5.734], [2.01, 8.004, 5.782], [-1.986, 3.957, 5.703], [-1.983, 8.058, 5.673], [-1.966, 6.028, 7.116], [-6.087, 5.926, 7.233], [2.067, 5.993, 7.32], [-2.185, 9.966, 7.325], [-1.873, 2.022, 7.326], [-3.955, 6.212, 8.667], [-4.038, 2.235, 8.726], [-0.07, 5.992, 8.832], [-4.032, 9.831, 9.074], [0.026, 1.859, 9.157], [-5.882, 7.794, 9.949], [-0.564, 8.063, 9.956], [-3.631, 4.362, 10.049], [-3.1, 7.816, 10.562], [-2.444, 1.714, 10.711], [-1.009, 5.006, 10.834], [-4.042, 11.737, 11.0], [-5.4, 5.34, 11.362], [0.259, 2.616, 11.688], [2.527, 5.581, 11.755], [1.532, 7.462, 12.664], [-1.069, 8.223, 12.702], [-3.91, 2.496, 12.658], [-3.276, 9.74, 12.863], [-2.857, 4.752, 12.934], [-4.673, 7.418, 13.001], [0.465, 5.009, 13.222], [-6.062, 3.945, 13.451], [-1.459, 1.637, 13.589], [1.068, 2.542, 14.267], [-1.833, 6.57, 15.311], [1.16, 7.438, 15.396], [-2.936, 9.469, 15.428], [-3.876, 2.526, 15.507], [-4.78, 5.581, 15.673], [2.202, 4.607, 15.774], [-0.897, 3.651, 15.734], [0.106, 0.394, 15.866], [1.165, 2.529, 17.933], [-2.852, 4.571, 17.878], [3.14, 6.491, 17.944], [-0.868, 8.497, 17.769], [-1.947, 1.516, 17.764], [-5.796, 3.467, 17.795], [0.126, 5.59, 17.837], [-3.8, 7.526, 17.843], [0.146, 0.523, 20.052], [-3.848, 2.505, 20.06], [2.181, 4.503, 20.102], [-1.869, 6.551, 20.112], [-0.862, 3.526, 20.031], [-4.835, 5.515, 20.112], [1.141, 7.528, 20.077], [-2.844, 9.513, 20.076], [1.126, 2.524, 22.238], [-2.824, 4.473, 22.334], [3.172, 6.523, 22.28], [-0.844, 8.552, 22.345], [-1.847, 1.515, 22.317], [-5.896, 3.441, 22.262], [0.145, 5.561, 22.216], [-3.811, 7.54, 22.48]]}, "structure_relaxed_in_r2scan": {"lattice_angstrom": [[4.002, 8.004, 0.0], [-8.004, 4.002, 0.0], [-0.901, -0.097, 40.124]], "species": ["Zr", "In", "In", "In", "Zr", "Zr", "In", "Zr", "P", "P", "Zr", "Zr", "Zr", "P", "Zr", "Zr", "Zr", "Zr", "P", "P", "P", "P", "In", "In", "In", "In", "In", "P", "P", "P", "P", "P", "Ga", "Ga", "Ga", "Ga", "Ga", "P", "P", "P", "P", "P", "In", "In", "In", "In", "In", "P", "P", "P", "P", "P", "Ga", "Ga", "Ga", "Ga", "Ga", "P", "P", "P", "P", "P", "In", "In", "In", "In", "In", "P", "P", "P", "P", "P", "Ga", "Ga", "Ga", "Ga", "Ga", "P", "P", "P", "P", "P", "In", "In", "In", "In", "In", "P", "P", "P", "P", "P", "Zr", "Ga", "Ga", "Ga", "Zr", "Ga", "Zr", "P", "Ga", "P", "P", "Zr", "P", "P", "Zr", "Zr", "Zr", "Zr", "Zr", "P", "In", "Zr", "Zr", "In", "Zr", "In", "Zr", "In", "Zr", "Zr", "Zr", "Zr", "Zr", "Zr", "Zr", "Zr", "In", "In", "In", "In", "Zr", "Zr", "Zr", "Zr", "Zr", "Zr", "Zr", "Zr", "Zr", "Zr", "Zr", "Zr"], "cartesian_positions_angstrom": [[-4.045, 5.341, -15.768], [-5.195, 8.783, -15.664], [-0.6, 6.641, -15.53], [-6.91, 4.726, -15.581], [0.002, 3.6, -15.5], [2.214, 7.749, -15.406], [-2.931, 2.58, -15.382], [-1.969, 9.774, -15.311], [-3.101, 7.426, -14.678], [-3.889, 10.917, -13.542], [-5.548, 6.76, -13.368], [-2.094, 5.1, -13.251], [-0.603, 1.392, -12.987], [0.144, 3.817, -12.88], [1.533, 6.002, -12.824], [-5.427, 3.747, -12.801], [0.3, 9.058, -12.765], [-2.975, 8.734, -12.484], [-1.023, 7.008, -11.925], [-3.051, 3.452, -11.566], [-5.056, 8.124, -11.215], [2.166, 8.057, -11.183], [-5.99, 5.65, -10.323], [-1.921, 10.481, -10.076], [-2.026, 5.882, -9.864], [2.081, 5.983, -9.663], [-2.085, 2.015, -9.594], [0.146, 2.044, -8.429], [-4.103, 5.974, -8.443], [-0.02, 5.946, -8.282], [-3.837, 10.057, -8.302], [-0.156, 10.005, -8.232], [-3.992, 4.032, -7.011], [-3.966, 7.998, -7.091], [0.032, 0.05, -7.04], [0.058, 3.954, -7.0], [-0.037, 7.987, -6.982], [-5.991, 4.026, -5.696], [2.056, 3.999, -5.72], [2.009, 8.012, -5.733], [-1.973, 3.996, -5.719], [-2.025, 7.983, -5.697], [-2.001, 10.005, -4.164], [-6.003, 6.003, -4.164], [2.001, 6.003, -4.164], [-2.001, 2.001, -4.164], [-2.001, 6.003, -4.164], [0.0, 10.005, -2.616], [-4.002, 6.003, -2.616], [-4.002, 10.005, -2.616], [0.0, 2.001, -2.616], [0.0, 6.003, -2.616], [-4.002, 4.002, -1.308], [-4.002, 8.004, -1.308], [0.0, 0.0, -1.308], [0.0, 4.002, -1.308], [0.0, 8.004, -1.308], [-6.003, 4.002, 0.0], [2.001, 4.002, 0.0], [2.001, 8.004, 0.0], [-2.001, 4.002, 0.0], [-2.001, 8.004, 0.0], [-2.001, 10.005, 1.549], [-6.003, 6.003, 1.549], [2.001, 6.003, 1.549], [-2.001, 2.001, 1.549], [-2.001, 6.003, 1.549], [0.0, 10.005, 3.098], [-4.002, 6.003, 3.098], [-4.002, 10.005, 3.098], [0.0, 2.001, 3.098], [0.0, 6.003, 3.098], [-4.002, 4.002, 4.406], [-4.002, 8.004, 4.406], [0.0, 0.0, 4.406], [0.0, 4.002, 4.406], [0.0, 8.004, 4.406], [-6.026, 3.951, 5.733], [1.984, 4.013, 5.734], [2.012, 7.999, 5.757], [-1.988, 3.976, 5.698], [-1.987, 8.058, 5.666], [-1.962, 6.039, 7.129], [-6.093, 5.958, 7.239], [2.079, 6.012, 7.34], [-2.185, 9.962, 7.33], [-1.889, 2.017, 7.309], [-3.946, 6.168, 8.679], [-4.031, 2.17, 8.724], [-0.063, 5.994, 8.831], [-4.031, 9.781, 9.074], [0.018, 1.783, 9.083], [-5.856, 7.747, 9.981], [-0.583, 8.019, 9.999], [-3.697, 4.28, 10.05], [-3.055, 7.607, 10.645], [-2.471, 1.665, 10.741], [-0.966, 4.898, 10.754], [-4.006, 11.738, 10.92], [-5.484, 5.367, 11.342], [0.155, 2.597, 11.624], [2.524, 5.578, 11.737], [1.549, 7.476, 12.663], [-1.073, 8.3, 12.778], [-3.892, 2.567, 12.661], [-3.307, 9.772, 12.885], [-2.778, 4.81, 12.883], [-4.622, 7.41, 13.04], [0.469, 5.007, 13.181], [-6.06, 3.963, 13.43], [-1.494, 1.666, 13.6], [1.062, 2.539, 14.117], [-1.869, 6.554, 15.324], [1.13, 7.433, 15.401], [-2.928, 9.501, 15.472], [-3.858, 2.553, 15.514], [-4.864, 5.611, 15.697], [2.195, 4.614, 15.775], [-0.797, 3.61, 15.74], [0.115, 0.44, 15.87], [1.157, 2.532, 18.034], [-2.863, 4.597, 17.86], [3.149, 6.525, 17.952], [-0.897, 8.502, 17.775], [-1.938, 1.511, 17.779], [-5.79, 3.517, 17.825], [0.134, 5.615, 17.882], [-3.825, 7.514, 17.894], [0.133, 0.533, 20.089], [-3.846, 2.525, 20.078], [2.185, 4.529, 20.112], [-1.884, 6.568, 20.122], [-0.87, 3.557, 20.04], [-4.833, 5.51, 20.191], [1.119, 7.545, 20.096], [-2.823, 9.541, 20.083], [1.114, 2.571, 22.27], [-2.796, 4.49, 22.345], [3.157, 6.519, 22.257], [-0.844, 8.554, 22.358], [-1.848, 1.523, 22.317], [-5.921, 3.434, 22.275], [0.145, 5.577, 22.193], [-3.81, 7.593, 22.533]]}}], "notes_on_the_results": {"notes": ["in its cell the two crystals have mixed, so the interface isn't abrupt: the barrier there is that of the mixed layer found, and not of the contact's own crystal and face, and the interface energy includes the heat of that reaction, as far as this thin cell and short search let it go", "the search could add or remove atoms at the chemical potentials given, as if from a reservoir, and the interface energy includes what that gained; had the two crystals been their only source, with pure elements left over or the alloy's proportions shifted, the same cells would give −0.43 J/m², or less if those elements reacted in turn", "along (001) this ordered alloy is a stack of pure planes, and the search tried only three of each face's four endings, so which parent compound's layer meets the contact, and a surplus of up to a plane, may come from that limit or from only a slight preference"]}, "run_times": ["structure search with the learned potential PET-MAD (144 atoms): 555 s on 16 vCPUs (AMD EPYC).", "r²SCAN relaxation in our DFT code (144 atoms): 182 s on 16 vCPUs (AMD EPYC).", "r²SCAN single point in our DFT code (144 atoms): 1,053 s on 16 vCPUs (AMD EPYC)."]}